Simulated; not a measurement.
{"formula": "Ba3AlF9", "space_group": "Pnma", "property": "relaxed structure and formation energy", "method": {"name": "r²SCAN", "program": "dft", "known_error": "On oxides and halides in our tests, it missed measured formation enthalpies by 0.07 eV per atom and volumes by 1% on average. Its competing phases and elements may have used any of our builds. Put on one zero, their energies agreed within 0.13 meV per atom in nine of ten, but about one magnetic run in fifty ended in another state."}, "notes": ["A learned potential took the relaxation's first steps, and DFT finished it. No distortion of lower symmetry was looked for, except any that an order of spins or orbitals brings, so the crystal may be unstable against one.", "The hull is built from a list of measured and predicted phases of these elements, in the same method. Most of those were relaxed by a learned potential and then loosely by DFT, which in a few left the potential's cell as it was.", "A label such as Ba1 counts that element's sites, in the structure's order.", "The formation energy is relative to bcc Ba, fcc Al and F₂ molecules.", "The gap of a halide in r²SCAN is typically 25 to 35% too narrow, by our tests."], "structure": {"cell": {"a": 10.072, "b": 5.543, "c": 14.835}, "sites": [["Ba", "4c", 0.053, 0.25, 0.1015], ["Ba", "4c", 0.1699, 0.25, 0.5429], ["Ba", "4c", 0.2653, 0.25, 0.8202], ["Al", "4c", 0.4788, 0.25, 0.1682], ["F", "4c", 0.1381, 0.25, 0.275], ["F", "4c", 0.3281, 0.25, 0.1011], ["F", "4c", 0.3601, 0.25, 0.6523], ["F", "8d", 0.0458, 0.0179, 0.4071], ["F", "8d", 0.0812, 0.5192, 0.7413], ["F", "8d", 0.1491, 0.0032, 0.9567]], "relaxed_in": "r²SCAN", "before_relaxation": {"source": "a measured one from the Crystallography Open Database", "space_group": "Pnma", "cell": {"a": 10.063, "b": 5.567, "c": 14.88}, "sites": [["Ba", "4c", 0.0537, 0.25, 0.1005], ["Ba", "4c", 0.1694, 0.25, 0.5423], ["Ba", "4c", 0.2657, 0.25, 0.8199], ["Al", "4c", 0.4764, 0.25, 0.168], ["F", "4c", 0.134, 0.25, 0.2743], ["F", "4c", 0.3272, 0.25, 0.0999], ["F", "4c", 0.3597, 0.25, 0.651], ["F", "8d", 0.0437, 0.0187, 0.4066], ["F", "8d", 0.0837, 0.5204, 0.7399], ["F", "8d", 0.1489, 0.0029, 0.956]]}}, "values": {"formation_energy_eV_per_atom": -4.126, "energy_above_hull_meV_per_atom": 8, "cohesive_energy_eV_per_atom": 5.48, "band_gap_eV": 7.67, "gap_is_direct": true, "least_direct_gap_eV": 7.67, "density_g_per_cm3": 4.89, "volume_Å3_per_atom": 15.93, "magnetic_order": "none", "dimensions_of_bonding": 3, "is_polar": false, "nearest_neighbours_Å": {"Al–F": 1.78, "Ba–F": 2.51}, "neighbours": {"Ba1": "10 F at 2.62 to 3.00 Å", "Ba2": "9 F at 2.51 to 2.90 Å [2 more F at 3.42 Å]", "Ba3": "9 F at 2.65 to 3.01 Å", "Al": "6 F at 1.78 to 1.83 Å [AlF₆ octahedron]", "F1, F2 and F4": "1 Al at 1.81 to 1.83 Å and 3 Ba at 2.70 to 3.01 Å", "F3": "4 Ba (1 at 2.51, 1 at 2.67 and 2 at 3.00 Å, the nearest two 109° apart)", "F5": "1 Al at 1.78 Å and 2 Ba at 2.65 and 2.98 Å", "F6": "4 Ba at 2.62 to 2.72 Å"}, "shortest_distances_of_other_pairs_Å": {"Ba–Al": 3.5}, "lowest_mixture_of_other_formulas": [{"formula": "Ba3Al2F12", "space_group": "Pnnm", "share_of_atoms": 0.654, "formation_energy_eV_per_atom": -4.107, "structure_is_from": "the Materials Project"}, {"formula": "BaF2", "space_group": "Fm-3m", "share_of_atoms": 0.346, "formation_energy_eV_per_atom": -4.183, "structure_is_from": "the Materials Project"}], "energy_above_that_mixture_meV_per_atom": 8}, "measured": ["Measured at an unlisted temperature: a = 10.063 Å, b = 5.567 Å and c = 14.880 Å (European Journal of Solid State Inorganic Chemistry 28, 373, 1991; COD 1000329). The relaxed volume is 0.6% smaller. In the measured cell, the relaxed fractional coordinates put every atom within 0.05 Å of its measured place.", "Measured: volume 16.03 Å³/atom (diffraction)."], "notes_on_the_results": {"notes": ["Through its 10 F, Ba1 shares faces with 2 Ba and 1 Al, edges with 8 Ba, and corners with 2 Ba and 1 Al. Through its 9 F, Ba2 shares faces with 2 Ba, edges with 6 Ba and 3 Al, and corners with 3 Ba. Through its 9 F, Ba3 shares edges with 8 Ba and 2 Al, and corners with 3 Ba and 2 Al. Through its 6 F, Al shares a face with 1 Ba, edges with 5 Ba, and corners with 3 Ba.", "Another structure of this formula, in space group Pnma too but with its atoms arranged differently, lies 6 meV per atom above the crystal.", "The relaxed crystal is itself among the listed phases, one from the Materials Project, and the Materials Project or the COD lists a sample in its space group.", "No moments survive from a start with parallel spins.", "The band gap is direct, at Γ."]}, "run_times": {"relaxation_and_ground_state": ["The learned potential PET-MAD, first guess at the structure, which DFT may not use (52 atoms): 21 s on 4 vCPUs (AMD EPYC).", "r²SCAN single point, 2 runs (52 atoms): 17 s (12 k-points, spin-polarised) and 19 s (48 k-points) on 16 vCPUs (AMD EPYC).", "r²SCAN relaxation (52 atoms, 12 k-points, 4 steps): 16 s on 16 vCPUs (AMD EPYC).", "r²SCAN single point with band energies, 2 runs (52 atoms, 12 k-points): 17 s (bands at 4 k-points) and 31 s (bands at 39 k-points) on 16 vCPUs (AMD EPYC).", "Together these used 28 vCPU-minutes."]}}